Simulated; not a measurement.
{"formula": "Cs2PuI2Cl4", "space_group": "C2/m", "property": "orbital make-up of the electronic states", "method": {"name": "r²SCAN+U (U = 1 eV on Pu), with Löwdin's projections of the states", "program": "dft", "known_error": "We haven't tested it with a U on an f shell, and without a U another choice of orbitals often changes a share by 10 to 60% of itself, and typically moves a centre by 0.1 eV, or by 0.3 for an early metal's d and 0.7 for a metal's p."}, "notes": ["The DFT code projects the states on free atoms' orbitals, made orthogonal by Löwdin's method, and our own script averages over energy, so counts and shares are approximate.", "A shell's centre is the mean energy of the middle 80% of its filled states, over all its element's atoms, and its marks are the means around their 10% and 90% points. Its count includes its share of the bonds, so a formally empty shell has one too.", "Energies are from the valence-band top, and states are counted down to −12 eV, or −17 for Cs 5p, Pu 6d, I 5p and Cl 3p. A shell may have gaps between its marks, so its centre is a mean and needn't be a level. Weight in a distant band can pull a mark far out, and the centre too.", "The U lowers the filled states of the shell that it acts on and raises the empty ones, so these figures depend on its size.", "In reality the 5f states of Pu are much changed by spin–orbit coupling and by correlation, which are left out, so their figures are only a rough guide.", "The shares of the highest filled and the lowest empty state are means over any states that are degenerate with them. Those within 0.3 eV can differ, since a flatter band nearby can outweigh that state.", "The rest of the states lies in shells that aren't named, such as most elements' outer s, or in no orbital, as between the atoms. Most metals' empty p shells aren't projected on, so their neighbours' counts and shares take in part of that weight.", "The empty d shell of Cs isn't projected on, so the other atoms' shares take in part of that weight.", "The d shell of Pu is wide enough to take in part of the neighbours' states, so its weight in the filled states can be too high.", "These states are calculated without spin–orbit coupling, which would split Cs 5p and I 5p.", "The remaining notes are on the crystal's structure and ground state.", "r²SCAN+U can choose the wrong magnetic order, or give one to a crystal that really has none."], "caution": "The crystal's structure or ground state is in some doubt; see the notes after the results.", "structure": {"cell": {"a": 13.49, "b": 7.991, "c": 8.072, "beta": 125.03}, "sites": [["Cs", "4i", 0.2449, 0, 0.718], ["Pu", "2a", 0, 0, 0], ["I", "4i", 0.2717, 0, 0.2338], ["Cl", "8j", 0.0221, 0.2261, 0.2512]], "relaxed_in": "r²SCAN+U (U = 1 eV on Pu)", "starting_structure": "a calculated one from the Alexandria database"}, "values": {"filled_shells": {"Cs 5p": {"electrons_per_atom": 6.0, "centre_eV": -6.87, "lower_mark_eV": -6.9, "upper_mark_eV": -6.8}, "Pu 6d": {"electrons_per_atom": 2.3, "centre_eV": null, "lower_mark_eV": null, "upper_mark_eV": -1.3}, "Pu 5f": {"electrons_per_atom": 4.9, "centre_eV": -1.82, "lower_mark_eV": -2.5, "upper_mark_eV": -0.5}, "I 5p": {"electrons_per_atom": 5.3, "centre_eV": -0.62, "lower_mark_eV": -1.8, "upper_mark_eV": -0.2}, "Cl 3p": {"electrons_per_atom": 5.4, "centre_eV": -1.97, "lower_mark_eV": -2.9, "upper_mark_eV": -1.0}}, "shares_within_0.3_eV_of_the_valence_band_top_percent": {"I 5p": 74, "Cl 3p": 16, "Pu 5f": 7, "Pu 6d": 1, "the rest": 2}, "shares_within_0.3_eV_of_the_conduction_band_bottom_percent": {"Pu 5f": 82, "I 5p": 10, "Cl 3p": 7, "the rest": 1}, "shares_of_the_highest_filled_state_percent": {"I 5p": 60, "Pu 5f": 25, "Cl 3p": 14, "the rest": 1}, "shares_of_the_lowest_empty_state_percent": {"Pu 5f": 91, "I 5p": 4, "Cl 3p": 3, "the rest": 1}}, "ground_state": {"method": "r²SCAN+U", "program": "dft", "energy_above_hull_meV_per_atom": 40, "magnetic_order": "antiferromagnetic"}, "notes_on_the_results": {"notes": ["Part of Pu 6d lies far down, among the s bands, which pull its lower mark down to −14.2 eV, and can pull its centre too, which comes out at −4.41 eV, so neither is given as a value.", "The highest energy at which Cs 5p holds most of the states is −6.80 eV, and the next band begins 3.50 eV above that.", "The remaining notes are on the crystal's structure and ground state.", "The crystal's relaxation began in space group I4/mmm with 9 atoms in the primitive cell, and didn't keep that symmetry.", "The ground state's moments on plutonium are the spins alone, without the orbital moments that spin–orbit coupling brings. The real moments on plutonium, and their order, may be quite different, or they may vanish.", "The electrons with a U may settle in several states, and this is the lowest that a search found in this cell. An order of f orbitals can distort a crystal far more here than it really does."]}, "run_times": {"this_property": ["r²SCAN+U single point with density of states (18 atoms, 48 k-points, 405-point k-mesh for the density of states, spin-polarised): 3.0 min on 16 vCPUs (Intel Xeon)."]}}